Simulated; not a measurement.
{"formula": "NbFe2", "space_group": "P6_3/mmc", "property": "relaxed structure and ground state", "method": {"name": "r²SCAN+rVV10", "program": "dft", "in_general": "The crystal is relaxed with density functional theory in a plane-wave PAW code, using r²SCAN+rVV10, with spin. That is r²SCAN, a meta-GGA functional, with the nonlocal rVV10 term for dispersion forces. DFT starts from a learned potential's guess (PET-MAD or PET-OMat) where that lies near the starting structure, and from the starting structure too where the guess goes far. A few collinear magnetic orders are tried wherever a moment survives, and the relaxation keeps the starting symmetry unless such an order lowers it. All this is at 0 K, for perfectly ordered crystals, without zero-point energy, spin–orbit coupling or a Hubbard U.", "caveats": ["In our tests, without rVV10, r²SCAN made most magnetic metals' net moments too large, a few by over half. A weak moment can be several times too large, and even a large one may not be real.", "r²SCAN puts the magnetic metals Cr, Fe and Co too low in energy beside many of their compounds, so one that has been made can seem unstable, most of all where that element is among its competing phases. In our tests, the formation energies of CoSb, Co₂P, Zr₂Co, HfCo₂, FeGe, FeSi and Cr₃Si lay about 0.1 to 0.2 eV per atom above measured ones, but those of Pt's alloys with Cr or Fe (CrPt₃, FePt, FePt₃ and Fe₃Pt) lay about as far below."]}, "notes": ["r²SCAN puts the magnetic metals Cr, Fe and Co too low in energy beside many of their compounds, so one that has been made can seem unstable, most of all where that element is among its competing phases. In our tests, the formation energies of CoSb, Co₂P, Zr₂Co, HfCo₂, FeGe, FeSi and Cr₃Si lay about 0.1 to 0.2 eV per atom above measured ones, but those of Pt's alloys with Cr or Fe (CrPt₃, FePt, FePt₃ and Fe₃Pt) lay about as far below.", "In our tests, without rVV10, r²SCAN made most magnetic metals' net moments too large, a few by over half. A weak moment can be several times too large, and even a large one may not be real."], "values": {"volume_Å3_per_atom": 13.58, "density_g_per_cm3": 8.34, "formation_energy_eV_per_atom": -0.028, "cohesive_energy_eV_per_atom": 5.57, "band_gap_eV": 0.0, "magnetic_order": "ferromagnetic", "net_spin_moment_μB_per_formula_unit": 4.4, "largest_atomic_spin_moment_μB": 2.58}, "structure": {"cell": {"a": 4.872, "c": 7.928}, "sites": [["Nb", "4f", "1/3", "2/3", 0.0571], ["Fe", "2a", 0, 0, 0], ["Fe", "6h", 0.8311, 0.6622, 0.25]], "relaxed_in": "r²SCAN+rVV10", "starting_structure": "a calculated one from the Materials Project", "before_relaxation": {"space_group": "P6_3/mmc", "cell": {"a": 4.777, "c": 8.078}, "sites": [["Nb", "4f", "1/3", "2/3", 0.0669], ["Fe", "2a", 0, 0, 0], ["Fe", "6h", 0.8297, 0.6594, 0.25]]}}, "notes_on_the_results": {"notes": ["Relaxed NbFe₂: space group P6_3/mmc, 12 atoms in the primitive cell, 13.58 Å³ per atom, 8.34 g/cm³", "Neighbours: Nb has 12 Fe (3 at 2.80, 3 at 2.85 and 6 at 2.88 Å) and 4 Nb (3 at 2.96 and 1 at 3.06 Å). Fe1 has 6 Fe at 2.44 Å and 6 Nb at 2.85 Å [icosahedron]. Fe2 has 6 Fe (2 at 2.40, 2 at 2.44 and 2 at 2.47 Å) and 6 Nb (2 at 2.80 and 4 at 2.88 Å) [icosahedron].", "Formation energy: −0.028 eV per atom, from bcc Nb (space group Im-3m) and ferromagnetic bcc Fe (space group Im-3m).", "Cohesive energy: 5.57 eV per atom, from free atoms. The elements' own are Nb 6.77, Fe 4.92. The calculated values leave out spin–orbit coupling, which lowers the cohesive energy of this crystal by 0.07 eV per atom, to 5.50. That estimate has only the changes in the elements' own cohesive energies.", "Magnetism: ferromagnetic, with a net moment of 4.40 μB per formula unit (μ₀M = 1.259 T). The moments within atomic spheres, whose radii are about 0.4 of each atom's shortest bond and so grow with it, are Nb −0.27, Fe1 2.58, Fe2 2.51 μB. The opposed moments on Nb are too small to count in the order's name, and over 0.5 μB they would make it ferrimagnetic.", "This is the lowest state found from ten collinear starts. On the structure relaxed from parallel spins, rougher runs with fewer k-points give the states these energies in meV per Fe, by the share of pairs that are opposed: parallel, 0; 2/3 of Fe2–Fe2 at 2.40 Å and none of Fe1–Fe2 at 2.44 Å, +32; none of Fe2–Fe2 at 2.40 Å and half of Fe1–Fe2 at 2.44 Å, +35. With each relaxed and with the full k-points, the best other state lies 24 meV per Fe higher. The list leaves out further states, from +50 up.", "Band gap (r²SCAN+rVV10): none, so it is a metal. The density of states at the Fermi level, averaged over about 0.1 eV, is 0.90 per eV per atom. Its spin polarisation is 44%, in favour of the majority spin."]}, "run_times": {"this_calculation": ["r²SCAN+rVV10 single point, 5 runs (12 atoms): from 7 s (245 k-points, light settings) to 37 s (245 k-points, spin-polarised, light settings) on 4 vCPUs, summing to 83 s.", "r²SCAN+rVV10 single point, 9 runs (spin-polarised): from 8 s (12 atoms, 245 k-points, light settings) to 53 s (24 atoms, 160 k-points, light settings) on 16 vCPUs, summing to 3.2 min.", "r²SCAN+rVV10 relaxation, 3 runs (spin-polarised): from 19 s (12 atoms, 320 k-points, 6 steps) to 85 s (24 atoms, 128 k-points, 7 steps) on 16 vCPUs, summing to 2.4 min.", "r²SCAN+rVV10 single point with band energies (12 atoms, 700 k-points, bands at 138 k-points, spin-polarised): 34 s on 16 vCPUs (Intel Xeon).", "Together these used 1.8 vCPU-hours."]}}